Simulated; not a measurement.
{"formula": "WMo3", "space_group": "C2/m", "property": "surface energy and work function", "of": {"face": "(0 0 1)", "termination": "Mo, with Mo at 0.54 Å, Mo at 1.08 Å, W at 1.62 Å, Mo at 2.16 Å, W at 2.70 Å, Mo at 3.25 Å, Mo at 3.79 Å, Mo at 4.33 Å, Mo at 4.87 Å and W at 5.41 Å beneath it as cut"}, "method": {"name": "r²SCAN on a slab", "program": "dft", "known_error": "In our r²SCAN tests, work functions were 0.2 eV too low on average and up to 0.7 (37 faces of 16 crystals), and five elements' mean surface energies within 21% of measurement; compounds' are untested."}, "notes": ["The surface stress is rough: in our test on one face of a metal, it went from 0.8 to 1.9 N/m with the mesh and the thickness.", "The cut breaks 41.4 Mo–Mo (2.73 to 3.16 Å) and 20.7 W–Mo (2.73 to 3.15 Å) bonds per nm², for the two new faces together.", "The slab is bare and stoichiometric. A learned potential (PET-OMat) chose its cut and starting positions, from which r²SCAN relaxed it. A reconstruction may have been missed, and no other thickness was tried.", "The values leave out spin–orbit coupling."], "structure": {"cell": {"a": 18.405, "b": 3.154, "c": 8.926, "beta": 104.04}, "sites": [["W", "4i", 0.0624, 0, 0.1563], ["W", "4i", 0.3126, 0, 0.2813], ["Mo", "4i", 0.0624, 0, 0.656], ["Mo", "4i", 0.1875, 0, 0.4687], ["Mo", "4i", 0.1876, 0, 0.9688], ["Mo", "4i", 0.3124, 0, 0.7812], ["Mo", "4i", 0.4374, 0, 0.0937], ["Mo", "4i", 0.4375, 0, 0.5937]], "relaxed_in": "r²SCAN", "starting_structure": "a guess, made by putting other elements into another crystal's structure, and relaxing or resizing it with learned potentials", "slab": {"atoms": 32, "thickness_A": 17.3, "surface_cell": {"a": 3.15, "b": 9.34, "gamma": 80.3}}}, "values": {"surface_energy_J_per_m2": 3.43, "work_function_eV": 4.24, "tensile_surface_stress_averaged_over_directions_N_per_m": 3.2, "outer_atoms_move_out_from_slab_middle_A": {"Mo": -0.2}}, "ground_state": {"method": "r²SCAN", "program": "dft", "energy_above_hull_meV_per_atom": 2, "magnetic_order": "none"}, "run_times": {"this_property": ["The learned potential PET-OMat, first guess at the structure, which DFT may not use (16 atoms): 8 s on 4 vCPUs (AMD EPYC).", "The learned potential PET-OMat, screening and relaxations of candidate slabs, 3 runs (at most 112 atoms): from 46 s (1 face) to 5.8 min (17 faces) on 16 vCPUs (AMD EPYC), summing to 8.6 min.", "r²SCAN relaxation in a fixed cell, 3 runs (32 atoms, cell with vacuum, 5 steps): from 66 s (60 k-points) to 92 s (48 k-points) on 16 vCPUs (Intel Xeon), summing to 3.8 min.", "r²SCAN single point, 6 runs: from 39 s (32 atoms, 90 k-points, cell with vacuum) to 72 s (16 atoms, 1,008 k-points) on 16 vCPUs, summing to 5.1 min.", "Together these used 4.7 vCPU-hours.", "These runs were for 3 cuts of its faces together."]}}